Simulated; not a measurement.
{"formula": "YFe3CoB", "space_group": "P6/mmm", "property": "relaxed structure and formation energy", "method": {"name": "r²SCAN", "program": "dft", "known_error": "On magnetic metals in our tests, it missed measured formation enthalpies by 0.08 eV per atom and volumes by 2% on average. Its competing phases and elements may have used any of our builds. Put on one zero, their energies agreed within 0.13 meV per atom in nine of ten, but about one magnetic run in fifty ended in another state."}, "notes": ["A learned potential took the relaxation's first steps, and DFT finished it. No distortion of lower symmetry was looked for, except any that an order of spins or orbitals brings, so the crystal may be unstable against one.", "The hull is built from a list of measured and predicted phases of these elements, in the same method. Most of those were relaxed by a learned potential and then loosely by DFT, which in a few left the potential's cell as it was.", "In our tests the cohesive energies of 22 transition metals missed by 0.4 eV per atom on average, and a compound carries its elements' errors in proportion.", "The states at the Fermi level are averaged over about 0.1 eV.", "A label such as Y1 counts that element's sites, in the structure's order.", "Our list of phases has no other structure of this formula, so none was compared.", "r²SCAN puts the magnetic metals Cr, Fe and Co too low in energy beside many of their compounds, so one that has been made can seem unstable, most of all where that element is among its competing phases. In our tests, the formation energies of CoSb, Co₂P, Zr₂Co, HfCo₂, FeGe, FeSi and Cr₃Si lay about 0.1 to 0.2 eV per atom above measured ones, but those of Pt's alloys with Cr or Fe (CrPt₃, FePt, FePt₃ and Fe₃Pt) lay about as far below.", "r²SCAN can give a metal moments that are too large, or that the real one lacks, and can choose the wrong order."], "structure": {"cell": {"a": 5.095, "c": 7.022}, "sites": [["Y", "1a", 0, 0, 0], ["Y", "1b", 0, 0, 0.5], ["Fe", "6i", 0.5, 0, 0.2824], ["Co", "2c", "1/3", "2/3", 0], ["B", "2d", "1/3", "2/3", 0.5]], "relaxed_in": "r²SCAN", "before_relaxation": {"source": "a calculated one from the Open Quantum Materials Database", "space_group": "P6/mmm", "cell": {"a": 5.048, "c": 7.002}, "sites": [["Y", "1a", 0, 0, 0], ["Y", "1b", 0, 0, 0.5], ["Fe", "6i", 0.5, 0, 0.2862], ["Co", "2c", "1/3", "2/3", 0], ["B", "2d", "1/3", "2/3", 0.5]]}}, "values": {"formation_energy_eV_per_atom": -0.173, "energy_above_hull_meV_per_atom": 81, "cohesive_energy_eV_per_atom": 5.01, "band_gap_eV": 0.0, "states_at_fermi_level_per_eV_per_atom": 0.42, "unenhanced_sommerfeld_coefficient_mJ_per_K2_per_mol_of_atoms": 0.98, "density_g_per_cm3": 6.86, "volume_Å3_per_atom": 13.15, "magnetic_order": "antiferromagnetic", "kind_of_order_is_decided_in_this_method": true, "net_moment_μB_per_formula_unit": 0.0, "dimensions_of_bonding": 3, "is_polar": false, "nearest_neighbours_Å": {"Fe–B": 2.12, "Fe–Co": 2.47, "Y–B": 2.94, "Y–Co": 2.94}, "neighbours": {"Y1": "6 Co at 2.94 Å, 12 Fe at 3.23 Å and 2 Y at 3.51 Å", "Y2": "6 B at 2.94 Å, 12 Fe at 2.97 Å and 2 Y at 3.51 Å", "Fe": "2 B at 2.12 Å (88° apart), 2 Co at 2.47 Å, 4 Fe at 2.55 Å and 4 Y (2 at 2.97 and 2 at 3.23 Å) [1 more Fe at 3.06 Å]", "Co": "6 Fe at 2.47 Å, 3 Co at 2.94 Å and 3 Y at 2.94 Å", "B": "6 Fe at 2.12 Å and 3 Y at 2.94 Å [BFe₆Y₃ tricapped trigonal prism]"}, "lowest_mixture_of_other_formulas": [{"formula": "Y2Fe14B", "space_group": "P4_2/mnm", "share_of_atoms": 0.368, "formation_energy_eV_per_atom": -0.089, "structure_is_from": "the Materials Project"}, {"formula": "Fe5Co3", "space_group": "Im-3m", "share_of_atoms": 0.316, "formation_energy_eV_per_atom": -0.182, "structure_is_from": "the Materials Project"}, {"formula": "Y5Co2B6", "space_group": "R-3m", "share_of_atoms": 0.314, "formation_energy_eV_per_atom": -0.52, "structure_is_by_analogy": true}, {"formula": "Y", "share_of_atoms": 0.003}], "energy_above_that_mixture_meV_per_atom": 81}, "measured": ["Measured: saturation moment per atom 1.02 μB."], "notes_on_the_results": {"notes": ["The formation energy is relative to hcp Y (ferromagnetic in r²SCAN, unlike the real metal; the moments lower that metal by about 40 meV per Y atom), ferromagnetic bcc Fe, ferromagnetic fcc Co (lower in r²SCAN than its usual form) and α-rhombohedral B."]}, "run_times": {"relaxation_and_ground_state": ["The learned potential PET-OMat, first guess at the structure, which DFT may not use (12 atoms): 12 s on 4 vCPUs (AMD EPYC).", "r²SCAN single point, 6 runs (12 atoms): from 14 s (384 k-points, light settings) to 50 s (384 k-points, spin-polarised, light settings) on 4 vCPUs (Intel Xeon), summing to 3.4 min.", "r²SCAN single point, 24 runs (spin-polarised): from 12 s (24 atoms, 192 k-points, light settings) to 72 s (24 atoms, 280 k-points) on 16 vCPUs, summing to 14 min.", "r²SCAN relaxation, 3 runs (spin-polarised): from 15 s (12 atoms, 384 k-points, 7 steps) to 64 s (24 atoms, 120 k-points, 8 steps) on 16 vCPUs (AMD EPYC), summing to 1.9 min.", "r²SCAN single point with band energies (24 atoms, 400 k-points, bands at 87 k-points, spin-polarised): 83 s on 16 vCPUs (Intel Xeon).", "Together these used 4.9 vCPU-hours."]}}